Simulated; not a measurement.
{"formula": "La7OsCl12", "space_group": "R-3", "property": "effective masses", "method": {"name": "r²SCAN+rVV10 without spin–orbit coupling or phonons, as the bare bands' conductivity masses, averaged over each edge's carriers at 300 K", "program": "The DFT code and BoltzTraP2 26.3.1", "known_error": "Our tests don't cover masses that fail their checks, or that are from a gap under 0.1 eV."}, "notes": ["Carrier masses, by BoltzTraP2 on the DFT code's bands in r²SCAN+rVV10 without spin–orbit coupling, whose gap is 0.08 eV. They are averaged over the carriers in all of a band edge's valleys at 300 K, with one relaxation time, and over magnetic domains. The figures in these notes are only a guide, and aren't given as values.", "The remaining notes are on the crystal's structure and ground state.", "The ground state's band edges weren't searched for again with spin–orbit coupling, so its gap with that may be too wide. The ground state's two gaps alone don't show whether spin–orbit coupling has inverted the bands.", "r²SCAN+rVV10 can choose the wrong magnetic order, or give one to a crystal that really has none."], "caution": "Some of these results are doubtful; see the notes after them.", "structure": {"cell": {"a": 14.954, "c": 9.96}, "sites": [["La", "3a", 0, 0, 0], ["La", "18f", 0.0333, 0.1662, 0.3351], ["Os", "3b", 0, 0, 0.5], ["Cl", "18f", 0.0266, 0.5727, 0.1625], ["Cl", "18f", 0.0392, 0.1797, 0.8479]], "relaxed_in": "r²SCAN+rVV10", "starting_structure": "a calculated one from the Alexandria database"}, "values": {"electron_mass_mₑ": null, "hole_mass_mₑ": null}, "ground_state": {"method": "r²SCAN+rVV10", "program": "dft", "energy_above_hull_meV_per_atom": 82, "magnetic_order": "antiferromagnetic", "kind_of_order_is_decided_in_this_method": false}, "notes_on_the_results": {"notes": ["Electrons: 1.83 mₑ in the ab plane and 6.36 along c, with a harmonic mean of 2.40. Their density-of-states mass, with all bands and valleys, is 3.57 mₑ. At the edge's own wavevector, the next band of its spin lies 0.13 eV higher. Among the states within 0.1 eV of the edge, that vertical distance falls to about 0.02 eV.", "Holes: 7.26 mₑ in the ab plane and 1.60 along c, with a harmonic mean of 3.34. Their density-of-states mass, with all bands and valleys, is 3.16 mₑ. At the edge's own wavevector, the next band of its spin lies 0.43 eV lower. Among the states within 0.1 eV of the edge, that vertical distance falls to about 0.19 eV.", "The magnetic cell is twice as large as the crystal's primitive cell. That folds the bands, so the next band can be the same one, brought from another wavevector.", "With a gap under 0.1 eV the masses are unsure, since a slight error in the levels could close it, or change a light mass greatly.", "The remaining notes are on the crystal's structure and ground state.", "The magnetic order is undecided, since the lowest states are too close to rank with confidence.", "In its magnetic order, a distortion shifts atoms by up to 0.01 Å, which is averaged out in the structure that is given.", "In r²SCAN+rVV10, a gap as narrow as this crystal's is often half the real one, or less."]}, "run_times": {"this_property": ["r²SCAN+rVV10 single point with band energies, 5 runs (40 atoms, 108 k-points, spin-polarised): from 5.7 min (bands at 26 k-points) to 15 min (bands at 260 k-points) on 16 vCPUs (Intel Xeon), summing to 55 min.", "BoltzTraP2, band interpolation and Boltzmann transport (40 atoms, 24 bands, 454 irreducible k-points): 5 s on 4 vCPUs (Intel Xeon).", "Together these used 15 vCPU-hours."]}}